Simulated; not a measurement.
{"formula": "Ta4CSe5", "space_group": "C2/m", "property": "optical response and colour of a metal", "method": {"name": "r²SCAN", "program": "dft", "known_error": "In our tests on 21 metals, its reflectance near 633 nm missed the measured one by 4 percentage points in the median, but by 19 to 28 in copper, TiN and AuAl₂, and in an earlier test by 38 in VN."}, "notes": ["The spectrum is that of independent particles, without local fields or spin–orbit coupling. The free electrons' damping isn't calculated, but taken as 0.1 eV. The transitions between bands are smeared by 0.1 eV, and their lifetimes, which would smooth peaks and dips, are left out.", "A reflectance is a flat surface's at normal incidence, and the colour is that of its mirror reflection in daylight. They and ε are means over polarisations. The film is free-standing and has that mean ε, and the sunlight is AM1.5G. The sphere is far smaller than the wavelength, and a value for a range is a mean over photon energy.", "The lowest plasmon is taken as the first energy at which ε₁ rises through zero with an ε₂ under 2, or under 5 if that zero is sharp. The strongest peak of energy loss can lie far higher. Over 8 eV ε₁ often grazes zero, so the plasmon can be many eV wide, and another zero could have counted. Its energy hasn't been tested against measurement."], "structure": {"cell": {"a": 16.051, "b": 3.448, "c": 7.19, "beta": 103.14}, "sites": [["Ta", "4i", 0.1338, 0, 0.0689], ["Ta", "4i", 0.4987, 0, 0.2012], ["C", "2a", 0, 0, 0], ["Se", "2c", 0, 0, 0.5], ["Se", "4i", 0.3306, 0, 0.1702], ["Se", "4i", 0.3383, 0, 0.6594]], "relaxed_in": "r²SCAN", "starting_structure": "a calculated one from the Alexandria database"}, "values": {"unscreened_plasma_energy_of_free_electrons_eV": 2.58, "least_unscreened_plasma_energy_over_polarisations_eV": 1.15, "polarisation_of_plasmon_and_onset": "in the direction in which the crystal conducts best", "lowest_plasmon_eV": 21.48, "interband_onset_eV": null, "reflectance_percent": {"450 nm": 41, "550 nm": 42, "633 nm": 46, "650 nm": 46}, "permittivity_at_633_nm": {"ε1": 7.2, "ε2": 15}, "interband_ε2": {"0.5 eV": 17, "0.75 eV": 8.8, "1 eV": 9.5, "1.25 eV": 11, "1.5 eV": 14, "2 eV": 14, "3 eV": 11, "5 eV": 9.8}, "colour_CIELAB": {"L*": 72, "a*": 2, "b*": 2, "C*": 3}, "sunlight_absorbed_by_an_opaque_piece_percent": 56, "daylight_through_a_10_nm_film_percent": 33, "width_of_hyperbolic_range_eV": 0.46, "absorption_of_a_small_sphere_in_water_um2_per_um3": {"400 to 700 nm": 14, "700 to 1350 nm": 4.3}, "mean_interband_ε2_from_800_to_2500_nm": 11}, "ground_state": {"method": "r²SCAN", "program": "dft", "energy_above_hull_meV_per_atom": 22, "magnetic_order": "none"}, "notes_on_the_results": {"notes": ["The free electrons' plasma energy is 2.58 eV (4.0 along b, 1.5 at 4° from c and 1.2 nearly perpendicular to the bc plane). The plasmon is given for light polarised in the direction in which the crystal conducts best. That polarisation's ε₁ first rises through zero at 0.97 eV, but with an ε₂ of 10 that is too damped to count as a plasmon. The lowest zero that is sharp, or has little loss, is the plasmon at 21.48 eV.", "Up to 8 eV, the mean ε₂ of the transitions between bands has local peaks of 17 at 0.5 eV and 17 at 1.8 eV. For light polarised in the direction in which the crystal conducts best, the ε₂ of the transitions between bands is already over 1 at 0.3 eV, the lowest energy that is looked at, so no onset is given. A clear window, in which it stays under 1 just above the plasmon, is looked for only where the plasmon lies under 5 eV.", "At 633 nm, by axis, ε is −1.4 + 19i along b, 10 + 12i at 39° from a and 13 + 15i at 26° from c. Depending on the polarisation, the reflectance runs from 39 to 54%, a contrast of 15 points.", "The absorption of a small sphere of it in water has no strong, clear peak between 0.5 and 5 eV, but rises to 37 μm² per μm³ by 5 eV. The sphere's plasmon needs ε₁ near −3.5 and a small ε₂.", "From 0.3 eV, the lowest energy that is looked at, to 0.76 eV the crystal is hyperbolic: ε₁ is negative for one polarisation and positive for another, and in both larger in size than ε₂. The loss matters least at 0.30 eV, where ε is −124 + 63i along b and 23 + 14i nearly perpendicular to the bc plane. Its upper end is set by the negative ε₁, and just beyond it ε is −13 + 13i along b."]}, "run_times": {"this_property": ["r²SCAN single point with independent-particle optics (10 atoms, 405 k-points, 147 bands, k·p interpolation between the k-points): 42 s on 16 vCPUs (AMD EPYC)."]}}